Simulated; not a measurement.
{"series": "Re in the voids of amorphous Ta–Si–N with about 2.5 to 3 Ta to each Si", "what_changes": "the share of N", "about": "These values are gathered from the members' own records, and the series may have further members that aren't given here. A pair of members is compared in the methods that have both. The methods disagree on it if two put it in opposite orders, each by more than any stated margin, and it's otherwise too close to tell if one is within that margin. Signs are counted likewise. A percentage is null where the mean size is within the margin. Agreement between methods doesn't show that they're right.", "quantities": [{"quantity": "the mean solution energy of an extra atom that was put into a void, against its element, in eV", "methods_and_checks": ["Plane-wave PAW DFT, on paths that a learned potential proposed, in cells of 100 to 120 atoms that learned potentials quenched. The other methods are single points on them, and PBEsol's and RPBE's are scaled to their own volumes. This missed its check. It rests on three loose measurements of Cu's activation energy, with a mark of 25% on average. The last probably includes the energy of solution, and our mean top over the element is 58% under it. We found no value that we could use for amorphous Ta–N, Ta–Si–N, Ti–Si–N, W–N or a carbide. In 32 scored cases in metallic glasses the same barrier was on average 53% off, and too low in all. So these single hops' barriers and rates shouldn't be taken for those of long-range diffusion. No solution energy was checked. Sites differ, so in nitrides and carbides a case's mean solution energy has a standard error of about 0.24 eV (34% of its typical size), and its mean barrier one of 0.23 eV (18%). In other hosts those are 0.16 eV (26%) and 0.18 eV (16%)."], "members": [{"member": "amorphous Ta₇₅Si₂₅", "note": "Its record has doubts on 1 of 6 places.", "r²SCAN": 1.06, "PBEsol": 1.09, "RPBE": 1.02}, {"member": "amorphous Ta₅₀Si₂₀N₃₀", "note": "In 2 of 6 places it took a host atom's site. Its record has doubts on 1 of 6 places.", "PBEsol": 0.57, "RPBE": 0.63}, {"member": "amorphous Ta₃₆Si₁₄N₅₀", "note": "Its record has doubts on 4 of 6 places.", "r²SCAN": 1.14, "PBEsol": 0.87, "RPBE": 1.18}]}, {"quantity": "the mean barrier of the lowest single hop that was found from where it came to rest, in eV", "methods_and_checks": ["Plane-wave PAW DFT, on paths that a learned potential proposed, in cells of 100 to 120 atoms that learned potentials quenched. The other methods are single points on them, and PBEsol's and RPBE's are scaled to their own volumes. This missed its check. It rests on three loose measurements of Cu's activation energy, with a mark of 25% on average. The last probably includes the energy of solution, and our mean top over the element is 58% under it. We found no value that we could use for amorphous Ta–N, Ta–Si–N, Ti–Si–N, W–N or a carbide. In 32 scored cases in metallic glasses the same barrier was on average 53% off, and too low in all. So these single hops' barriers and rates shouldn't be taken for those of long-range diffusion. No solution energy was checked. Sites differ, so in nitrides and carbides a case's mean solution energy has a standard error of about 0.24 eV (34% of its typical size), and its mean barrier one of 0.23 eV (18%). In other hosts those are 0.16 eV (26%) and 0.18 eV (16%)."], "members": [{"member": "amorphous Ta₇₅Si₂₅", "note": "Its record has doubts on 1 of 6 places.", "r²SCAN": 1.03, "PBEsol": 0.97, "RPBE": 0.95}, {"member": "amorphous Ta₅₀Si₂₀N₃₀", "note": "In 2 of 6 places it took a host atom's site. Its record has doubts on 1 of 6 places.", "r²SCAN": 1.68, "PBEsol": 1.6, "RPBE": 1.46}, {"member": "amorphous Ta₃₆Si₁₄N₅₀", "note": "Its record has doubts on 4 of 6 places.", "r²SCAN": 1.7, "PBEsol": 1.56, "RPBE": 1.57}], "agreement": {"margin": 0.05, "all methods": {"on_each_member's_sign": {"agree": 3, "disagree": 0}, "on_each_pair's_order": {"agree": 2, "disagree": 0, "too_close_to_tell": 1}}, "PBEsol against r²SCAN": {"on_each_member's_sign": {"agree": 3, "disagree": 0}, "on_each_pair's_order": {"agree": 2, "disagree": 0, "too_close_to_tell": 1}, "mean_difference": -0.0933, "mean_absolute_difference_as_percent_of_the_mean_size": 6.3, "mean_absolute_difference_in_changes_between_members_as_percent_of_their_mean_size": 11.9}, "RPBE against r²SCAN": {"on_each_member's_sign": {"agree": 3, "disagree": 0}, "on_each_pair's_order": {"agree": 2, "disagree": 0, "too_close_to_tell": 1}, "mean_difference": -0.143, "mean_absolute_difference_as_percent_of_the_mean_size": 9.8, "mean_absolute_difference_in_changes_between_members_as_percent_of_their_mean_size": 20.9}}}, {"quantity": "the mean energy at that hop's top, against the guest's element, in eV", "methods_and_checks": ["Plane-wave PAW DFT, on paths that a learned potential proposed, in cells of 100 to 120 atoms that learned potentials quenched. The other methods are single points on them, and PBEsol's and RPBE's are scaled to their own volumes. This missed its check. It rests on three loose measurements of Cu's activation energy, with a mark of 25% on average. The last probably includes the energy of solution, and our mean top over the element is 58% under it. We found no value that we could use for amorphous Ta–N, Ta–Si–N, Ti–Si–N, W–N or a carbide. In 32 scored cases in metallic glasses the same barrier was on average 53% off, and too low in all. So these single hops' barriers and rates shouldn't be taken for those of long-range diffusion. No solution energy was checked. Sites differ, so in nitrides and carbides a case's mean solution energy has a standard error of about 0.24 eV (34% of its typical size), and its mean barrier one of 0.23 eV (18%). In other hosts those are 0.16 eV (26%) and 0.18 eV (16%)."], "members": [{"member": "amorphous Ta₇₅Si₂₅", "note": "Its record has doubts on 1 of 6 places.", "r²SCAN": 2.1, "PBEsol": 2.06, "RPBE": 1.97}, {"member": "amorphous Ta₅₀Si₂₀N₃₀", "note": "In 2 of 6 places it took a host atom's site. Its record has doubts on 1 of 6 places.", "r²SCAN": 2.18, "PBEsol": 2.18, "RPBE": 2.09}, {"member": "amorphous Ta₃₆Si₁₄N₅₀", "note": "Its record has doubts on 4 of 6 places.", "r²SCAN": 2.84, "PBEsol": 2.43, "RPBE": 2.75}], "agreement": {"margin": 0.05, "all methods": {"on_each_member's_sign": {"agree": 3, "disagree": 0}, "on_each_pair's_order": {"agree": 3, "disagree": 0}}, "PBEsol against r²SCAN": {"on_each_member's_sign": {"agree": 3, "disagree": 0}, "on_each_pair's_order": {"agree": 3, "disagree": 0}, "mean_difference": -0.15, "mean_absolute_difference_as_percent_of_the_mean_size": 6.3, "mean_absolute_difference_in_changes_between_members_as_percent_of_their_mean_size": 55.4}, "RPBE against r²SCAN": {"on_each_member's_sign": {"agree": 3, "disagree": 0}, "on_each_pair's_order": {"agree": 3, "disagree": 0}, "mean_difference": -0.103, "mean_absolute_difference_as_percent_of_the_mean_size": 4.4, "mean_absolute_difference_in_changes_between_members_as_percent_of_their_mean_size": 5.4}}}]}